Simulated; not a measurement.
{"material": "AlN with Mg on 12.5% of the cation sites and Zr on 12.5% of the cation sites, with the dopants in quasi-random arrangement 2, stress-free", "wanted": "its permittivity, stiffness and piezoelectric constants", "series": ["AlN with 6 Mg on cation sites and 6 Zr on cation sites, in a cell of 48 formula units, stress-free: the dopants' arrangement changes", "AlN with n Mg on cation sites and n Zr on cation sites, in a cell of 48 formula units, with the dopants in quasi-random arrangement 2, stress-free: the number n changes"], "method": "Plane-wave PAW DFT in our DFT code, at 0 K, in a neutral periodic cell of 48 formula units, Al36Mg6Zr6N48, with a smooth cutoff centred at 570 eV (510 in HSE06). Structures were searched with the learned potential PET-MAD, and relaxed on the forces of r²SCAN+rVV10. The cations are in one fixed quasi-random arrangement. The cell's a and c are relaxed, and it keeps its hexagonal shape. Values in r²SCAN, PBEsol, LDA and HSE06 are each relaxed again in that functional, on its own lattice. Gaps are between the last filled and the first empty level on four k-points that include Γ, after a search for lower electronic states. Optical permittivities and Born charges are by perturbation theory, on k-points that our DFT code refines. The ions' harmonic response, the stiffness and the Berry phases are by finite differences on the k-point (¼, ¼, ¼), and in HSE06 on those four points.", "definitions": "Permittivities are relative and at fixed strain, stiffnesses are at fixed field, and piezoelectric constants are the proper ones. All are those of one domain, with no part from moving walls, hopping defects or a change of phase. Axis 3 is c, from a cation to the anion that it bonds along c, and the tensors are averaged about it. d33f = e33/C33 and e31f = e31 − e33·C13/C33 are a clamped film's, kt² = e33²/(e33² + ε₀·ε33·C33), and the sound speed is the longitudinal one at open circuit. The effective polar frequency is that at which one vibration with all the Born charges' strength would give the ions' part of the permittivity. The shifts are means along axis 3, for a field or a strain along it, and linearity is tested only there. Coordinations are Hoppe's effective ones.", "known_errors": ["Mean errors of r²SCAN+rVV10 against measurements at room temperature, with marks that were set beforehand: undoped wurtzites' stiffness, 5% on 15 values (mark 10%); undoped wurtzites' piezoelectric constants, 17% on 6 values (mark 20%); undoped wurtzites' static permittivity, 8% on 5 values (mark 15%); AlScN's stiffness, 5% on 14 values (mark 10%) and 8% on 6 changes with doping (mark 50%); AlScN's piezoelectric constants e, 10% on 11 values (mark 20%) and 22% on 2 changes with doping (mark 50%); AlScN's piezoelectric constants d, 13% on 7 values (mark 30%); d33 in wurtzite alloys other than AlScN, 57% on 4 values (mark 30%), which misses; their gain in d33, 37% on 6 changes with doping (mark 50%); AlN alloys' coupling, 36% on 7 values (mark 30%) and 65% on 2 changes with doping (mark 50%), which misses; AlN alloys' sound speed, 6% on 5 values (mark 7%) and 20% on 3 changes with doping (mark 50%); AlN alloys' static permittivity, 19% on 8 values (mark 20%); wurtzites' optical permittivity, 12% on 11 values (mark 10%) and 37% on 5 changes with doping (mark 50%), which misses.", "For AlN and its alloys alone, the sizes were off by these amounts: static permittivity −35 to +15% (9 values); constants e −13 to +24% (14 values); constants d −22 to +28% (9 values); coupling −4 to +94% (7 values); stiffness −16 to +14% (19 values); optical permittivity −6 to −3% (3 values).", "Most alloys' measured values are films' or resonators', and laboratories differ by up to about half, so that error may not all be the method's. Strained films, GaN's piezoelectric constants and hosts other than AlN, GaN and ZnO weren't checked against measurements.", "Against denser k-meshes, in three alloys, the semilocal permittivities, stiffnesses and e33 moved by 0.2% at most, and the shears' e by under 2%.", "In 8 polar cells VASP, along our DFT code's patterns of shifts, differed on average by 12.6% in the ions' part of ε33, 1.2% in e33 and 0.3% in C33.", "In 12 nitride alloys, the standard deviation between two or three quasi-random arrangements was 0 to 8% in e33, 1 to 12% in d33f and 0 to 5% in ε33."], "phases": {"wurtzite": {"static_permittivity_33": {"r²SCAN+rVV10": 11.84, "r²SCAN": 11.84, "PBEsol": 12.73, "LDA": 12.49, "HSE06": 11.9}, "static_permittivity_11": {"r²SCAN+rVV10": 8.93, "r²SCAN": 8.96, "PBEsol": 9.5, "LDA": 9.29, "HSE06": 8.84}, "optical_permittivity_33": {"r²SCAN+rVV10": 4.93, "r²SCAN": 4.91, "PBEsol": 5.41, "LDA": 5.32, "HSE06": 4.76}, "optical_permittivity_11": {"r²SCAN+rVV10": 4.72, "r²SCAN": 4.7, "PBEsol": 5.15, "LDA": 5.07, "HSE06": 4.57}, "e33_C_per_m2": {"r²SCAN+rVV10": 2.28, "r²SCAN": 2.21, "PBEsol": 2.39, "LDA": 2.51, "HSE06": 2.33}, "e31_C_per_m2": {"r²SCAN+rVV10": -0.73, "r²SCAN": -0.7, "PBEsol": -0.76, "LDA": -0.8, "HSE06": -0.73}, "e15_C_per_m2": {"r²SCAN+rVV10": -0.31, "r²SCAN": -0.29, "PBEsol": -0.32, "LDA": -0.34, "HSE06": -0.3}, "d33_pm_per_V": {"r²SCAN+rVV10": 13.9, "r²SCAN": 13.2, "PBEsol": 16.9, "LDA": 17.4, "HSE06": 14.5}, "d31_pm_per_V": {"r²SCAN+rVV10": -5.2, "r²SCAN": -4.9, "PBEsol": -6.3, "LDA": -6.5, "HSE06": -5.3}, "d15_pm_per_V": {"r²SCAN+rVV10": -3.0, "r²SCAN": -2.8, "PBEsol": -3.4, "LDA": -3.4, "HSE06": -2.8}, "d33f_pm_per_V": {"r²SCAN+rVV10": 8.9, "r²SCAN": 8.58, "PBEsol": 10.3, "LDA": 10.42, "HSE06": 9.25}, "e31f_C_per_m2": {"r²SCAN+rVV10": -1.83, "r²SCAN": -1.74, "PBEsol": -2.01, "LDA": -2.14, "HSE06": -1.87}, "thickness_coupling_kt2_percent": {"r²SCAN+rVV10": 16.2, "r²SCAN": 15.3, "PBEsol": 18.0, "LDA": 19.1, "HSE06": 17.0}, "C33_GPa": {"r²SCAN+rVV10": 257, "r²SCAN": 258, "PBEsol": 232, "LDA": 240, "HSE06": 252}, "C11_GPa": {"r²SCAN+rVV10": 329, "r²SCAN": 328, "PBEsol": 308, "LDA": 322, "HSE06": 330}, "C12_GPa": {"r²SCAN+rVV10": 142, "r²SCAN": 138, "PBEsol": 138, "LDA": 146, "HSE06": 141}, "C13_GPa": {"r²SCAN+rVV10": 123, "r²SCAN": 121, "PBEsol": 121, "LDA": 129, "HSE06": 124}, "C44_GPa": {"r²SCAN+rVV10": 104, "r²SCAN": 104, "PBEsol": 95, "LDA": 99, "HSE06": 105}, "sound_speed_along_c_km_per_s": {"r²SCAN+rVV10": 9.21, "r²SCAN": 9.2, "PBEsol": 8.87, "LDA": 8.99, "HSE06": 9.17}, "gap_eV": {"r²SCAN+rVV10": 2.9, "r²SCAN": 2.92, "PBEsol": 2.5, "LDA": 2.47, "HSE06": 3.8}, "lattice_constants_A": {"r²SCAN+rVV10": [3.211, 5.013], "r²SCAN": [3.215, 5.024], "PBEsol": [3.219, 5.012], "LDA": [3.195, 4.966], "HSE06": [3.213, 5.005]}, "what_explains_them_in_r²SCAN+rVV10": {"c_over_a": 1.561, "mean_u": 0.3891, "least_and_most_buckling_of_a_column_A": [0.37, 0.65], "volume_per_cation_site_A3": 22.38, "density_g_per_cm3": 3.612, "by_element": {"Al": {"coordination": 4.0, "bond_A": 1.9, "bader_charge_e": 2.49, "born_charge_11_33_e": [2.59, 2.74], "shift_against_N_pm_per_MV_per_cm": 0.25, "shift_against_N_pm_per_percent_of_strain": 0.95}, "Zr": {"coordination": 3.9, "bond_A": 2.056, "bader_charge_e": 2.29, "born_charge_11_33_e": [3.78, 4.09], "shift_against_N_pm_per_MV_per_cm": 0.49, "shift_against_N_pm_per_percent_of_strain": 2.83}, "Mg": {"coordination": 4.0, "bond_A": 2.061, "bader_charge_e": 1.7, "born_charge_11_33_e": [1.84, 2.03], "shift_against_N_pm_per_MV_per_cm": 0.33, "shift_against_N_pm_per_percent_of_strain": 1.83}, "N": {"coordination": 3.8, "bond_A": 1.927, "bader_charge_e": -2.37, "born_charge_11_33_e": [-2.65, -2.82]}}, "largest_shear_stress_that_the_held_shape_leaves_GPa": 1.0, "effective_polar_frequency_11_33_per_cm": [622, 515], "ions'_part_of_the_permittivity_33": {"linear": 6.91, "between fields of ±1 MV/cm": 6.9}, "with_the_ions_clamped": {"e33_C_per_m2": -0.47, "C33_GPa": 402}, "ions'_part_of_e33_C_per_m2": {"linear": 2.75, "between strains of ±0.5%": 2.76}}}}, "changes": {"from": "AlN with Mg on 12.5% of the cation sites and Zr on 12.5% of the cation sites, stress-free", "the wurtzite phase's static permittivity along c": {"r²SCAN+rVV10": -0.91, "r²SCAN": -0.9, "PBEsol": -1.06, "LDA": -1.1, "HSE06": -0.91, "methods_agree_on_the_sign": "yes"}, "the wurtzite phase's e33, in C/m²": {"r²SCAN+rVV10": -0.16, "r²SCAN": -0.16, "PBEsol": -0.19, "LDA": -0.19, "HSE06": -0.14, "methods_agree_on_the_sign": "yes"}, "the wurtzite phase's d33 with its plane clamped, in pm/V": {"r²SCAN+rVV10": -0.93, "r²SCAN": -0.91, "PBEsol": -1.28, "LDA": -1.19, "HSE06": -0.9, "methods_agree_on_the_sign": "yes"}, "the wurtzite phase's thickness coupling kt², in %": {"r²SCAN+rVV10": -1.3, "r²SCAN": -1.3, "PBEsol": -1.7, "LDA": -1.6, "HSE06": -1.1, "methods_agree_on_the_sign": "yes"}, "the wurtzite phase's C33, in GPa": {"r²SCAN+rVV10": 9, "r²SCAN": 9, "PBEsol": 9, "LDA": 8, "HSE06": 8, "methods_agree_on_the_sign": "yes"}}, "r²SCAN+rVV10_structure_of_the_wurtzite_phase": {"cell_A": [[9.634, 0.0, 0.0], [0.0, 11.124, 0.0], [0.0, 0.0, 10.026]], "fractional_positions": {"Al": "0.9965 0.9998 0.0028; 0.1580 0.2505 0.0051; 0.0039 0.1646 0.2514; 0.1639 0.4166 0.2602; 0.9992 0.9977 0.5002; 0.1639 0.2516 0.5004; 0.0084 0.1650 0.7510; 0.1643 0.4147 0.7462; 0.1621 0.7524 0.0016; 0.0004 0.6694 0.2562; 0.1619 0.9173 0.2555; 0.9988 0.5032 0.5025; 0.1638 0.7504 0.4985; 0.0065 0.6736 0.7460; 0.1601 0.9156 0.7455; 0.3263 0.1623 0.2590; 0.4922 0.2515 0.5026; 0.3186 0.1681 0.7450; 0.4923 0.4199 0.7474; 0.3264 0.6723 0.2552; 0.5035 0.9178 0.2590; 0.3236 0.5054 0.5066; 0.3248 0.6705 0.7538; 0.6733 0.9945 0.0073; 0.8397 0.2436 0.0055; 0.6706 0.1609 0.2614; 0.8377 0.4147 0.2559; 0.6726 0.9920 0.4961; 0.8443 0.2505 0.4954; 0.8376 0.4119 0.7477; 0.6731 0.5020 0.0000; 0.8351 0.7528 0.0047; 0.6744 0.6704 0.2595; 0.6740 0.4953 0.5009; 0.8415 0.7542 0.4964; 0.8436 0.9175 0.7515", "Zr": "0.9974 0.5029 0.9953; 0.3299 0.9931 0.9865; 0.5043 0.2482 0.9929; 0.4962 0.4237 0.2515; 0.6737 0.1639 0.7291; 0.6702 0.6644 0.7361", "Mg": "0.3304 0.0003 0.5038; 0.3272 0.5085 0.9928; 0.5019 0.7461 0.0046; 0.4963 0.7487 0.4856; 0.4977 0.9125 0.7400; 0.8380 0.9173 0.2477", "N": "0.0135 0.0088 0.1870; 0.1670 0.2535 0.1949; 0.0028 0.1654 0.4405; 0.1612 0.4169 0.4500; 0.0008 0.0043 0.6930; 0.1623 0.2529 0.6897; 0.0003 0.1653 0.9428; 0.1607 0.4052 0.9343; 0.0011 0.4981 0.2030; 0.1620 0.7527 0.1923; 0.0002 0.6646 0.4446; 0.1537 0.9109 0.4415; 0.9973 0.5040 0.6991; 0.1654 0.7523 0.6878; 0.9984 0.6788 0.9358; 0.1457 0.9097 0.9362; 0.3313 0.9992 0.2005; 0.5002 0.2412 0.2011; 0.3298 0.1817 0.4430; 0.4984 0.4199 0.4569; 0.3183 0.0064 0.7165; 0.4829 0.2539 0.6987; 0.3187 0.1773 0.9380; 0.5108 0.4240 0.9415; 0.3180 0.5057 0.2004; 0.5021 0.7462 0.2160; 0.3150 0.6598 0.4407; 0.5103 0.9264 0.4431; 0.3271 0.5005 0.6976; 0.4894 0.7365 0.6948; 0.3172 0.6791 0.9382; 0.5143 0.9230 0.9471; 0.6593 0.0073 0.1930; 0.8333 0.2495 0.1971; 0.6686 0.1719 0.4582; 0.8372 0.4139 0.4440; 0.6827 0.9912 0.6863; 0.8554 0.2543 0.6855; 0.6850 0.1584 0.9392; 0.8235 0.4037 0.9391; 0.6806 0.5028 0.1914; 0.8372 0.7388 0.1910; 0.6855 0.6566 0.4520; 0.8376 0.9171 0.4500; 0.6678 0.4783 0.6895; 0.8508 0.7587 0.6877; 0.6851 0.6590 0.9427; 0.8347 0.9160 0.9452"}}, "run_times": ["one phase's search with PET-MAD, and its r²SCAN+rVV10 relaxations in our DFT code (96 atoms): 186 s on 4 vCPUs (AMD EPYC).", "one phase's search with PET-MAD, and its r²SCAN+rVV10 relaxations in our DFT code (96 atoms): 154 s on 8 vCPUs (Intel Xeon).", "r²SCAN+rVV10 relaxations and responses to fields and strains, for 1 phase, in our DFT code (96 atoms): 1,143 s on 8 vCPUs (AMD EPYC).", "the phases relaxed again in r²SCAN, in our DFT code, with steps from PET-MAD (96 atoms): 41 s on 4 vCPUs (AMD EPYC).", "r²SCAN relaxations and responses to fields and strains, for 1 phase, in our DFT code (96 atoms): 531 s on 8 vCPUs (AMD EPYC).", "the phases relaxed again in PBEsol, in our DFT code, with steps from PET-MAD (96 atoms): 36 s on 4 vCPUs (AMD EPYC).", "PBEsol relaxations and responses to fields and strains, for 1 phase, in our DFT code (96 atoms): 345 s on 8 vCPUs (AMD EPYC).", "the phases relaxed again in LDA, in our DFT code, with steps from PET-MAD (96 atoms): 40 s on 4 vCPUs (AMD EPYC).", "LDA relaxations and responses to fields and strains, for 1 phase, in our DFT code (96 atoms): 319 s on 8 vCPUs (AMD EPYC).", "HSE06 relaxations and responses to fields and strains, for 1 phase, in our DFT code (96 atoms): 127 s on one H100."]}